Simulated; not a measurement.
{"formula": "ZrO2", "space_group": "Pnma", "property": "band gap under pressure", "method": {"name": "r²SCAN, from cells of slightly less and more volume with the shape and atoms relaxed, at 0 K", "program": "dft", "known_error": "In our tests of r²SCAN on nine mostly stiff crystals without moments, the gap's dE/d ln V was on average 1.0 eV from the measured one and its dE/dP 7 meV per GPa, though a soft crystal's error per GPa can be many times that."}, "notes": ["The remaining notes are on the crystal's structure and ground state.", "The gap in r²SCAN is typically 20 to 30% too narrow, by our tests."], "structure": {"cell": {"a": 10.593, "b": 3.491, "c": 3.836}, "sites": [["Zr", "4c", 0.134, 0.25, 0.086], ["O", "4c", 0.2173, 0.25, 0.595], ["O", "4c", 0.4604, 0.25, 0.7077]], "relaxed_in": "r²SCAN", "starting_structure": "a calculated one from the Open Quantum Materials Database"}, "values": {"gap_slope_with_pressure_meV_per_GPa": 10.7, "gap_slope_with_log_volume_eV": -1.71, "least_direct_gap_slope_with_log_volume_eV": -1.71, "hydrostatic_bulk_modulus_GPa": 159}, "measured": ["Measured: bulk modulus 316 GPa (OII).", "Measured: bulk modulus 332 GPa (cotunnite).", "Measured: bulk modulus 332 GPa (cotunnite, high-pressure phase)."], "ground_state": {"method": "r²SCAN", "program": "dft", "energy_above_hull_meV_per_atom": 21, "band_gap_eV": 4.71, "magnetic_order": "none"}, "notes_on_the_results": {"notes": ["With 2% less and more volume (steps of 0.02 in ln V), and the shape and atoms relaxed, the pressure changes by +3.33 and −3.04 GPa, which is a bulk modulus of 159 GPa. Each 1% of volume changes a by 0.34%, b by 0.33% and c by 0.33%.", "The r²SCAN gap changes by +35 meV when squeezed and by −33 meV when stretched, so dE/d ln V is −1.71 eV and dE/dP is 10.7 meV per GPa.", "The gap stays direct, so the least direct gap has nearly the same slope.", "The remaining notes are on the crystal's structure and ground state.", "The crystal lies 21 meV per atom above another structure of this formula, a measured one (COD 2300296) in space group P2_1/c."]}, "run_times": {"this_property": ["r²SCAN relaxation in a fixed cell, 8 runs (12 atoms, 270 k-points): from 7 s (2 steps) to 12 s (5 steps) on 16 vCPUs (AMD EPYC), summing to 80 s.", "r²SCAN single point with band energies, 3 runs (12 atoms, 72 k-points, bands at 47 k-points): 8 to 12 s each on 4 vCPUs (AMD EPYC), summing to 28 s.", "Together these used 23 vCPU-minutes."]}}